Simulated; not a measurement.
{"formula": "Ba2PdAgAl6", "space_group": "R-3m", "property": "Bader charges", "method": {"name": "r²SCAN, with Bader's analysis of the density", "program": "our DFT code", "known_error": "In our tests on over 100 crystals, our DFT code's and VASP's mean charges of an element differed by 0.01 e in the median, and by about 0.3 e at most, in perchlorates, where our DFT code's match a calculation with all the electrons."}, "notes": ["A Bader charge is not an oxidation state: in a salt it's usually smaller, and in an alloy it also counts how the atoms share the space.", "Our own script averages the atoms' charges, and gives any maximum of the density on a bond between two like atoms of a non-metal or metalloid to those atoms.", "Electrons between the atoms, as in an electride, count as an atom's unless the density has a maximum there."], "structure": {"cell": {"a": 6.669, "c": 18.388}, "sites": [["Ba", "6c", 0, 0, 0.2009], ["Pd", "3a", 0, 0, 0], ["Ag", "3b", 0, 0, 0.5], ["Al", "18h", 0.1312, 0.8688, 0.622]], "relaxed_in": "r²SCAN", "starting_structure": "a calculated one from the Alexandria database"}, "values": {"mean_charges_e": {"Ba": 1.19, "Pd": -3.62, "Ag": -1.57, "Al": 0.47}, "mean_basin_volumes_Å3": {"Ba": 29.1, "Pd": 38.3, "Ag": 31.4, "Al": 18.0}}, "ground_state": {"method": "r²SCAN", "program": "our DFT code", "energy_above_hull_meV_per_atom": 38, "magnetic_order": "none"}, "run_times": {"this_property": ["Our DFT code, r²SCAN single point with Bader charges (10 atoms, 432 k-points): 17 s on 4 vCPUs (AMD EPYC)."]}}